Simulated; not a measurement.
{"material": "In₀.₁₂₅Al₀.₈₇₅N/Al₀.₉₃₇₅Ga₀.₀₆₂₅N on AlN(0001)", "family": "junctions of wurtzite nitrides and oxides", "design": {"substrate": "AlN", "face": "0001", "first": "In0.125Al0.875N", "second": "Al0.9375Ga0.0625N"}, "junction": "In₀.₁₂₅Al₀.₈₇₅N/Al₀.₉₃₇₅Ga₀.₀₆₂₅N on AlN(0001)", "substrate": "AlN", "face": "0001", "method": "VASP. Each layer is strained to the substrate's lattice and relaxed in r²SCAN+rVV10. Its band edges are HSE06's, plus the shift that spin–orbit coupling gives the valence edge in r²SCAN. A superlattice of the two, relaxed in r²SCAN, lines them up. An alloy's conduction edge is the centre of its lowest unfolded valley.", "check_against_measurements": {"summary": "Against ten measured wurtzite junctions, all with GaN or ZnO as one side, changes in the barrier for holes were worse than predicting none. That comes from ScAlN on GaN, which missed a second-hand value (Jin et al., 2020, as quoted by Lonergan et al., 2026) by 0.79 eV. Our DFT code gives the same barrier within 0.01, and the cause is unchecked. Scandium was left out of these rules after that was seen. The other nine missed by 0.07 on average, where their measured barriers average only 0.11 and none is over 0.25, so they miss the bar too. Of four barriers for electrons, two came out at about half the measured value, and one at over twice it. Larger barriers are unchecked, and the gaps weren't scored.", "properties": {"barrier for electrons": {"bar": "missed, with only four measured junctions against the six needed, which were 0.18 eV off on barriers that average 0.33", "least_change_taken_as_resolved": "0.35 eV"}, "barrier for holes": {"bar": "missed, with an error in a change of 0.25 eV, or 0.09 without one junction with scandium, where predicting no change has 0.17 and the bar is half of that", "least_change_taken_as_resolved": "0.35 eV"}}, "failed": {"barrier for holes, counting one junction with scandium, which was then left out of the family": "an error in a change of 0.25 eV, against a bar of 0.09 and 0.17 for predicting no change"}}, "limits": "The atoms are at rest and the interfaces abrupt. Each layer is taken as coherent and uniform, whether or not it could be grown so. This method's gaps are mostly too small, by up to about 0.3 eV in cubic III–V compounds, 0.5 in cubic II–VI ones and 0.9 in ZnO, so it can close a narrow gap that is really open. On this polar face the layers' polarisation gives them fields. The barriers are the steps at the interfaces, without those. An alloy's small cell can split its top valence bands without any strain, which lifts its valence edge. The small cell also mixes the valleys, so the conduction edge can lie 0.3 eV above the cell's lowest level, and is then uncertain by about 0.1. The line-up is the mean over two cuts of the alloy's cell, of which the first is shown.", "definition": "A barrier is the step in energy that a carrier meets in passing from the first layer into the second, as the mean of the superlattice's two interfaces. For electrons it is the second layer's conduction edge less the first's, and for holes the first layer's valence edge less the second's.", "barriers_eV": {"HSE06": {"electrons": 0.73, "holes": 0.282}, "HSE06 with spin–orbit coupling": {"electrons": 0.73, "holes": 0.282}}, "alignment_as_calculated": "of type I, with both carriers in the first layer, though its smaller barrier is near enough to zero for the method's error to change the type", "fields_along_0001_in_the_superlattices_layers_MV_per_cm": [-2.1, 2.8], "first_layer": {"material": "In0.125Al0.875N", "cell": "one special quasirandom structure of 32 atoms", "unstrained_a_by_Vegards_law_A": 3.157, "mean_strain_in_plane_percent": -1.74, "strain_along_growth_axis_percent": 1.14, "mean_tensile_stress_in_plane_GPa": -8.2, "mean_bond_lengths_A": {"Al–N": 1.885, "In–N": 2.076}, "band_gap_eV": {"HSE06": 4.462, "HSE06 with spin–orbit coupling": 4.462}, "HSE06_valleys_above_conduction_edge_eV": {"Γ": [0.0], "U": [1.21, 1.26, 1.21], "K": [1.4], "M": [2.06, 2.16, 2.06]}, "r2SCAN_splitting_of_top_two_valence_bands_by_strain_and_the_cells_low_symmetry_eV": 0.077, "structure_before_relaxing": {"cell_A": [[6.204, 0.0, 0.0], [-3.102, 5.373, 0.0], [0.0, 0.0, 10.233]], "symbols": ["In", "N", "Al", "N", "Al", "N", "Al", "N", "Al", "N", "In", "N", "Al", "N", "Al", "N", "Al", "N", "Al", "N", "Al", "N", "Al", "N", "Al", "N", "Al", "N", "Al", "N", "Al", "N"], "positions_A": [[-0.0, 1.791, 1.279], [-0.0, 1.791, 3.198], [1.551, 0.895, 3.838], [1.551, 0.895, 0.64], [-0.0, 1.791, 6.396], [-0.0, 1.791, 8.315], [1.551, 0.895, 8.954], [1.551, 0.895, 5.756], [-1.551, 4.477, 1.279], [-1.551, 4.477, 3.198], [-0.0, 3.582, 3.838], [-0.0, 3.582, 0.64], [-1.551, 4.477, 6.396], [-1.551, 4.477, 8.315], [-0.0, 3.582, 8.954], [-0.0, 3.582, 5.756], [3.102, 1.791, 1.279], [3.102, 1.791, 3.198], [4.653, 0.895, 3.838], [4.653, 0.895, 0.64], [3.102, 1.791, 6.396], [3.102, 1.791, 8.315], [4.653, 0.895, 8.954], [4.653, 0.895, 5.756], [1.551, 4.477, 1.279], [1.551, 4.477, 3.198], [3.102, 3.582, 3.838], [3.102, 3.582, 0.64], [1.551, 4.477, 6.396], [1.551, 4.477, 8.315], [3.102, 3.582, 8.954], [3.102, 3.582, 5.756]]}, "structure_after_relaxing": {"cell_A": [[6.204, 0.0, 0.0], [-3.102, 5.373, 0.0], [0.0, 0.0, 10.241]], "symbols": ["In", "N", "Al", "N", "Al", "N", "Al", "N", "Al", "N", "In", "N", "Al", "N", "Al", "N", "Al", "N", "Al", "N", "Al", "N", "Al", "N", "Al", "N", "Al", "N", "Al", "N", "Al", "N"], "positions_A": [[-0.0, 1.782, 1.286], [-0.0, 1.664, 3.379], [1.564, 0.88, 3.88], [1.681, 0.839, 0.543], [0.0, 1.753, 6.446], [-0.0, 1.773, 8.353], [1.572, 0.89, 8.92], [1.561, 0.873, 5.794], [-1.556, 4.494, 1.21], [-1.668, 4.561, 3.104], [0.0, 3.639, 3.927], [0.0, 3.721, 0.556], [-1.578, 4.474, 6.457], [-1.576, 4.475, 8.335], [0.0, 3.596, 8.904], [0.0, 3.576, 6.029], [3.102, 1.781, 1.258], [3.102, 1.789, 3.208], [4.64, 0.88, 3.88], [4.523, 0.839, 0.543], [3.102, 1.793, 6.39], [3.102, 1.802, 8.282], [4.632, 0.89, 8.92], [4.643, 0.873, 5.794], [1.556, 4.494, 1.21], [1.668, 4.561, 3.104], [3.102, 3.6, 3.799], [3.102, 3.569, 0.624], [1.578, 4.474, 6.457], [1.576, 4.475, 8.335], [3.102, 3.57, 8.959], [3.102, 3.583, 5.736]]}}, "second_layer": {"material": "Al0.9375Ga0.0625N", "cell": "one special quasirandom structure of 32 atoms", "unstrained_a_by_Vegards_law_A": 3.107, "mean_strain_in_plane_percent": -0.16, "strain_along_growth_axis_percent": 0.13, "mean_tensile_stress_in_plane_GPa": -0.7, "mean_bond_lengths_A": {"Al–N": 1.887, "Ga–N": 1.938}, "band_gap_eV": {"HSE06": 5.474, "HSE06 with spin–orbit coupling": 5.474}, "HSE06_valleys_above_conduction_edge_eV": {"Γ": [0.0], "U": [0.77, 0.77, 0.77], "K": [0.87], "M": [1.62, 1.62, 1.62]}, "r2SCAN_splitting_of_top_two_valence_bands_by_strain_and_the_cells_low_symmetry_eV": 0.139, "structure_before_relaxing": {"cell_A": [[6.204, 0.0, 0.0], [-3.102, 5.373, 0.0], [0.0, 0.0, 9.976]], "symbols": ["Al", "N", "Al", "N", "Al", "N", "Al", "N", "Al", "N", "Al", "N", "Al", "N", "Al", "N", "Al", "N", "Al", "N", "Al", "N", "Al", "N", "Al", "N", "Al", "N", "Al", "N", "Ga", "N"], "positions_A": [[-0.0, 1.791, 1.247], [-0.0, 1.791, 3.117], [1.551, 0.895, 3.741], [1.551, 0.895, 0.623], [-0.0, 1.791, 6.235], [-0.0, 1.791, 8.105], [1.551, 0.895, 8.729], [1.551, 0.895, 5.611], [-1.551, 4.477, 1.247], [-1.551, 4.477, 3.117], [-0.0, 3.582, 3.741], [-0.0, 3.582, 0.623], [-1.551, 4.477, 6.235], [-1.551, 4.477, 8.105], [-0.0, 3.582, 8.729], [-0.0, 3.582, 5.611], [3.102, 1.791, 1.247], [3.102, 1.791, 3.117], [4.653, 0.895, 3.741], [4.653, 0.895, 0.623], [3.102, 1.791, 6.235], [3.102, 1.791, 8.105], [4.653, 0.895, 8.729], [4.653, 0.895, 5.611], [1.551, 4.477, 1.247], [1.551, 4.477, 3.117], [3.102, 3.582, 3.741], [3.102, 3.582, 0.623], [1.551, 4.477, 6.235], [1.551, 4.477, 8.105], [3.102, 3.582, 8.729], [3.102, 3.582, 5.611]]}, "structure_after_relaxing": {"cell_A": [[6.204, 0.0, 0.0], [-3.102, 5.373, 0.0], [0.0, 0.0, 9.979]], "symbols": ["Al", "N", "Al", "N", "Al", "N", "Al", "N", "Al", "N", "Al", "N", "Al", "N", "Al", "N", "Al", "N", "Al", "N", "Al", "N", "Al", "N", "Al", "N", "Al", "N", "Al", "N", "Ga", "N"], "positions_A": [[0.0, 1.791, 1.232], [0.0, 1.791, 3.129], [1.549, 0.896, 3.728], [1.552, 0.895, 0.638], [0.0, 1.791, 6.221], [0.0, 1.791, 8.125], [1.551, 0.896, 8.717], [1.548, 0.897, 5.622], [-1.545, 4.481, 1.244], [-1.548, 4.479, 3.139], [0.0, 3.58, 3.728], [-0.0, 3.583, 0.638], [-1.549, 4.479, 6.21], [-1.517, 4.497, 8.103], [-0.0, 3.581, 8.717], [0.0, 3.578, 5.622], [3.102, 1.784, 1.244], [3.102, 1.788, 3.139], [4.655, 0.896, 3.728], [4.652, 0.895, 0.638], [3.102, 1.788, 6.21], [3.102, 1.751, 8.103], [4.653, 0.896, 8.717], [4.656, 0.897, 5.622], [1.545, 4.481, 1.244], [1.548, 4.479, 3.139], [3.102, 3.582, 3.724], [3.102, 3.582, 0.699], [1.549, 4.479, 6.21], [1.517, 4.497, 8.103], [3.102, 3.582, 8.725], [3.102, 3.582, 5.625]]}}, "superlattice_before_relaxing": {"cell_A": [[6.204, 0.0, 0.0], [-3.102, 5.373, 0.0], [0.0, 0.0, 30.331]], "symbols": ["In", "N", "Al", "N", "Al", "N", "Al", "N", "Al", "N", "In", "N", "Al", "N", "Al", "N", "Al", "N", "Al", "N", "Al", "N", "Al", "N", "Al", "N", "Al", "N", "Al", "N", "Al", "N", "In", "N", "Al", "N", "Al", "N", "In", "N", "Al", "N", "Al", "N", "Al", "N", "Al", "N", "Al", "N", "Al", "N", "Al", "N", "Al", "N", "Al", "N", "Al", "N", "Al", "N", "Al", "N", "Al", "N", "Al", "N", "Al", "N", "Al", "N", "Al", "N", "Al", "N", "Al", "N", "Ga", "N", "Al", "N", "Al", "N", "Al", "N", "Al", "N", "Al", "N", "Al", "N", "Al", "N", "Al", "N"], "positions_A": [[0.0, 1.782, 1.286], [0.0, 1.664, 3.379], [1.564, 0.88, 3.88], [1.681, 0.839, 0.543], [-0.0, 1.753, 6.446], [-0.0, 1.773, 8.353], [1.572, 0.89, 8.92], [1.561, 0.873, 5.794], [-1.556, 4.494, 1.21], [-1.668, 4.561, 3.104], [-0.0, 3.639, 3.927], [-0.0, 3.721, 0.556], [-1.578, 4.474, 6.457], [-1.576, 4.475, 8.335], [0.0, 3.596, 8.904], [0.0, 3.576, 6.029], [3.102, 1.781, 1.258], [3.102, 1.789, 3.208], [4.64, 0.88, 3.88], [4.523, 0.839, 0.543], [3.102, 1.793, 6.39], [3.102, 1.802, 8.282], [4.632, 0.89, 8.92], [4.643, 0.873, 5.794], [1.556, 4.494, 1.21], [1.668, 4.561, 3.104], [3.102, 3.6, 3.799], [3.102, 3.569, 0.624], [1.578, 4.474, 6.457], [1.576, 4.475, 8.335], [3.102, 3.57, 8.959], [3.102, 3.583, 5.736], [0.0, 1.782, 11.527], [0.0, 1.664, 13.62], [1.564, 0.88, 14.121], [1.681, 0.839, 10.785], [-1.556, 4.494, 11.451], [-1.668, 4.561, 13.345], [-0.0, 3.639, 14.168], [-0.0, 3.721, 10.798], [3.102, 1.781, 11.499], [3.102, 1.789, 13.449], [4.64, 0.88, 14.121], [4.523, 0.839, 10.785], [1.556, 4.494, 11.451], [1.668, 4.561, 13.345], [3.102, 3.6, 14.04], [3.102, 3.569, 10.865], [0.0, 1.791, 16.594], [0.0, 1.791, 18.491], [1.549, 0.896, 19.09], [1.552, 0.895, 16.0], [0.0, 1.791, 21.583], [0.0, 1.791, 23.487], [1.551, 0.896, 24.079], [1.548, 0.897, 20.984], [-1.545, 4.481, 16.606], [-1.548, 4.479, 18.501], [0.0, 3.58, 19.09], [0.0, 3.583, 16.0], [-1.549, 4.479, 21.572], [-1.517, 4.497, 23.465], [0.0, 3.581, 24.079], [0.0, 3.578, 20.984], [3.102, 1.784, 16.606], [3.102, 1.788, 18.501], [4.655, 0.896, 19.09], [4.652, 0.895, 16.0], [3.102, 1.788, 21.572], [3.102, 1.751, 23.465], [4.653, 0.896, 24.079], [4.656, 0.897, 20.984], [1.545, 4.481, 16.606], [1.548, 4.479, 18.501], [3.102, 3.582, 19.086], [3.102, 3.582, 16.061], [1.549, 4.479, 21.572], [1.517, 4.497, 23.465], [3.102, 3.582, 24.087], [3.102, 3.582, 20.987], [0.0, 1.791, 26.573], [0.0, 1.791, 28.47], [1.549, 0.896, 29.069], [1.552, 0.895, 25.979], [-1.545, 4.481, 26.585], [-1.548, 4.479, 28.48], [0.0, 3.58, 29.069], [0.0, 3.583, 25.979], [3.102, 1.784, 26.585], [3.102, 1.788, 28.48], [4.655, 0.896, 29.069], [4.652, 0.895, 25.979], [1.545, 4.481, 26.585], [1.548, 4.479, 28.48], [3.102, 3.582, 29.065], [3.102, 3.582, 26.04]]}, "superlattice_after_relaxing": {"cell_A": [[6.204, 0.0, 0.0], [-3.102, 5.373, 0.0], [0.0, 0.0, 30.331]], "symbols": ["In", "N", "Al", "N", "Al", "N", "Al", "N", "Al", "N", "In", "N", "Al", "N", "Al", "N", "Al", "N", "Al", "N", "Al", "N", "Al", "N", "Al", "N", "Al", "N", "Al", "N", "Al", "N", "In", "N", "Al", "N", "Al", "N", "In", "N", "Al", "N", "Al", "N", "Al", "N", "Al", "N", "Al", "N", "Al", "N", "Al", "N", "Al", "N", "Al", "N", "Al", "N", "Al", "N", "Al", "N", "Al", "N", "Al", "N", "Al", "N", "Al", "N", "Al", "N", "Al", "N", "Al", "N", "Ga", "N", "Al", "N", "Al", "N", "Al", "N", "Al", "N", "Al", "N", "Al", "N", "Al", "N", "Al", "N"], "positions_A": [[0.0, 1.781, 1.31], [0.0, 1.669, 3.403], [1.565, 0.885, 3.891], [1.679, 0.84, 0.574], [-0.0, 1.756, 6.442], [0.0, 1.775, 8.349], [1.572, 0.893, 8.906], [1.562, 0.876, 5.803], [-1.56, 4.499, 1.237], [-1.672, 4.566, 3.128], [-0.0, 3.645, 3.933], [0.0, 3.726, 0.61], [-1.578, 4.477, 6.456], [-1.576, 4.478, 8.331], [-0.0, 3.598, 8.889], [-0.0, 3.579, 6.036], [3.102, 1.787, 1.271], [3.102, 1.794, 3.225], [4.639, 0.885, 3.891], [4.525, 0.84, 0.574], [3.102, 1.795, 6.389], [3.102, 1.805, 8.278], [4.632, 0.893, 8.906], [4.642, 0.876, 5.803], [1.56, 4.499, 1.237], [1.672, 4.566, 3.128], [3.102, 3.603, 3.815], [3.102, 3.577, 0.644], [1.578, 4.477, 6.456], [1.576, 4.478, 8.331], [3.102, 3.572, 8.945], [3.102, 3.586, 5.747], [0.0, 1.782, 11.499], [0.0, 1.666, 13.593], [1.566, 0.882, 14.082], [1.682, 0.841, 10.769], [-1.557, 4.496, 11.424], [-1.672, 4.564, 13.317], [-0.0, 3.645, 14.121], [-0.0, 3.723, 10.783], [3.102, 1.784, 11.473], [3.102, 1.792, 13.42], [4.638, 0.882, 14.082], [4.522, 0.841, 10.769], [1.557, 4.496, 11.424], [1.672, 4.564, 13.317], [3.102, 3.601, 14.007], [3.102, 3.571, 10.848], [0.0, 1.751, 16.616], [0.0, 1.764, 18.506], [1.551, 0.892, 19.109], [1.565, 0.871, 15.989], [-0.0, 1.79, 21.585], [-0.0, 1.791, 23.48], [1.547, 0.895, 24.079], [1.552, 0.895, 20.992], [-1.574, 4.475, 16.65], [-1.57, 4.476, 18.53], [-0.0, 3.57, 19.073], [-0.0, 3.577, 16.223], [-1.543, 4.474, 21.577], [-1.513, 4.497, 23.461], [-0.0, 3.579, 24.079], [-0.0, 3.574, 20.972], [3.102, 1.787, 16.591], [3.102, 1.79, 18.492], [4.653, 0.892, 19.109], [4.639, 0.871, 15.989], [3.102, 1.782, 21.591], [3.102, 1.748, 23.472], [4.657, 0.895, 24.079], [4.652, 0.895, 20.992], [1.574, 4.475, 16.65], [1.57, 4.476, 18.53], [3.102, 3.572, 19.127], [3.102, 3.581, 15.948], [1.543, 4.474, 21.576], [1.513, 4.497, 23.461], [3.102, 3.584, 24.079], [3.102, 3.574, 21.01], [-0.0, 1.794, 26.581], [0.0, 1.798, 28.485], [1.571, 0.894, 29.041], [1.548, 0.897, 25.973], [-1.548, 4.48, 26.574], [-1.555, 4.478, 28.456], [0.0, 3.606, 29.06], [-0.0, 3.582, 25.972], [3.102, 1.791, 26.563], [3.102, 1.801, 28.439], [4.633, 0.894, 29.041], [4.656, 0.897, 25.973], [1.548, 4.48, 26.574], [1.555, 4.478, 28.456], [3.102, 3.58, 29.059], [3.102, 3.586, 26.018]]}, "run_times": ["r²SCAN+rVV10 relaxation of a strained layer in VASP, 2 runs (32 atoms): 509 to 1,829 s each on 16 vCPUs (AMD EPYC).", "r²SCAN and HSE06 levels of a strained layer in VASP, 2 runs (32 atoms): 829 to 854 s each on 16 vCPUs (AMD EPYC).", "r²SCAN levels of a strained layer, without and with spin–orbit coupling, in VASP, 2 runs (32 atoms): 320 to 516 s each on 16 vCPUs (AMD EPYC).", "r²SCAN relaxation of the superlattice in VASP, 2 runs (96 atoms): 531 to 806 s each on 60 vCPUs (AMD EPYC)."]}